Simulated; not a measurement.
{"property": "binding energies and charge levels of a defect pair", "host": "silicon", "formula": "Si", "space_group": "Fd-3m", "defect": "S on a site of Si next to Te on a site of Si", "symbol": "S_Si–Te_Si", "method": "The defects' values and the gaps are calculated by DFT, and not measured. The main ones are the hybrid HSE06's, with r²SCAN's beside them where those were obtained. The program is the DFT code, a plane-wave PAW code, at 420 eV, with one mean-value k-point in each supercell. In every functional the cell is held at r²SCAN's lattice, and the host's sites and the distances between them are r²SCAN's. At each charge r²SCAN relaxed many starts in the small cell (sites, bonds made or broken, spins and random moves), and the best of those in the main cell. HSE06 then relaxed the best few at the charges that might be stable, with further starts where a carrier might settle on one atom. In the main cell the lowest states' energies add r²SCAN's change from that k-point to a 2×2×2 mesh. Charged cells have Kumagai and Oba's correction (Phys. Rev. B 89, 195205), by our own code, with the static permittivity. Band edges are the perfect crystal's in the same functional, a hybrid's from a coarse mesh plus r²SCAN's change to a fine one, and they aren't shifted to the measured gap. As a check of the size, r²SCAN's lowest structures were relaxed again in the large cell. There is no spin–orbit coupling, dispersion term or vibrational energy. Each run's spin is collinear and fixed. Open shells with no net spin were tried only on dangling bonds in a covalent crystal, or where some moments had turned over by themselves. Holes on separate anions were mostly tried only with parallel spins, so their net spin is undecided.", "known_error": "Against 60 measured levels of pairs, most of them in Si and none a deep one in an oxide, this method's HSE06 missed by 0.09 eV on average and by at most 0.42, so close levels or spins may be in the wrong order, and 14 of the 60 came out metastable or at or beyond a band's edge. Against 18 measured binding energies HSE06 missed by 0.21 eV on average and by at most 0.74, nearly always binding too strongly. Other functionals' values weren't checked against measurements. Levels in wide-gap oxides and nitrides are probably less sure, since they move with the share of exact exchange. The large cell moved about 95% of r²SCAN's levels and bindings by 0.09 eV or less, though it tends to move a layered host's further. Searching 61 defects again, with three times the random moves, found a lower state in HSE06 for 5 of them, by 0.2 to 0.5 eV, and at 7 of 183 stable charges.", "definitions": "The two parts are nearest neighbours of their kinds of site, and an interstitial lies beside its partner or on an atom beside it. A binding energy is the separate parts' energy less the pair's, so it's positive where they attract. At a fixed charge the parts share it in the cheapest way that their counted states allow, which may leave a hole (h⁺) or an electron (e⁻) to the crystal. At a given Fermi level each has its own stable charge, and electrons come and go at that level. A neutral defect is the lowest of its neutral state and its charged ones with their carriers given to the crystal, at the band's edge or self-trapped. Each charge has the lowest sites, shape and spin that were found for it, so a level may join states on unlike sites. Levels are thermodynamic. Stable charges, structures and unlabelled values are HSE06's. A level at or just beyond an edge is of a localised state, and may lie inside the real gap, above all where HSE06's is too narrow. Another functional's values are for the same charges, from its own valence band, and may lie outside its own gap. They're left out where no such state was obtained in it, or its lowest isn't counted. A state isn't counted if a carrier has over 30% of its weight spread on the far half of the atoms, so shallow, hydrogen-like levels are missing, and such a donor or acceptor shows as charged across the gap. Nor is one in which the host breaks down at an extreme charge, by joining its anions with more holes than the parts bring or by further atoms leaving their sites, though most that have a milder charge's shape do count, as do most pairs with v_O at +2. Such states weren't searched in full. A state's energy is its cell's less the perfect cell's, with its electrons exchanged at the valence band's top and no reservoir for its atoms. Its nearest atoms are in Å from its middle. An atom's moment is the spin in its share of the cell, which can be a neighbour's dangling bond's. A small v is a vacancy.", "notes_with_values_in_HSE06_unless_they_name_another_method": [], "band_gap_eV": {"HSE06": 1.14, "r2SCAN": 0.77}, "binding_energies": {"at_fixed_charge": [{"reaction": "S_Si(+1) + Te_Si(+1) → S_Si–Te_Si(+2)", "binding_eV": {"HSE06": 1.87, "r2SCAN": 1.67, "r2SCAN_in_the_large_cell": 1.69}}, {"reaction": "S_Si(0) + Te_Si(+1) → S_Si–Te_Si(+1)", "binding_eV": {"HSE06": 1.97, "r2SCAN": 1.78, "r2SCAN_in_the_large_cell": 1.78}}, {"reaction": "S_Si(0) + Te_Si(0) → S_Si–Te_Si(0)", "binding_eV": {"HSE06": 1.94, "r2SCAN": 1.75, "r2SCAN_in_the_large_cell": 1.81}}], "by_fermi_level_in_HSE06": [{"fermi_level": "the valence band's top", "reaction": "S_Si(+2) + Te_Si(+2) + 2 e⁻ → S_Si–Te_Si(+2)", "binding_eV": {"HSE06": 0.6}}, {"fermi_level": "mid-gap", "reaction": "S_Si(+1) + Te_Si(+2) + e⁻ → S_Si–Te_Si(+2)", "binding_eV": {"HSE06": 1.71}}, {"fermi_level": "the conduction band's bottom", "reaction": "S_Si(0) + Te_Si(0) → S_Si–Te_Si(0)", "binding_eV": {"HSE06": 1.94}}], "between_neutral_defects_in_HSE06": {"binding_eV": {"HSE06": 1.94}, "with_their_carriers_in_the_crystal": []}}, "stable_charges_in_HSE06": [2, 1, 0], "charge_transition_levels": [{"transition": "(+2/+1)", "above_valence_band_eV": {"HSE06": 0.81, "r2SCAN": 0.47, "r2SCAN_in_the_large_cell": 0.48}, "below_conduction_band_in_HSE06_eV": 0.33}, {"transition": "(+1/0)", "above_valence_band_eV": {"HSE06": 1.04, "r2SCAN": 0.71, "r2SCAN_in_the_large_cell": 0.63}, "below_conduction_band_in_HSE06_eV": 0.11}], "parts_alone": {"S_Si": {"stable_charges_in_HSE06": [2, 1, 0], "charge_transition_levels": [{"transition": "(+2/+1)", "above_valence_band_eV": {"HSE06": 0.54, "r2SCAN": 0.22, "r2SCAN_in_the_large_cell": 0.22}, "below_conduction_band_in_HSE06_eV": 0.61}, {"transition": "(+1/0)", "above_valence_band_eV": {"HSE06": 0.91, "r2SCAN": 0.58, "r2SCAN_in_the_large_cell": 0.57}, "below_conduction_band_in_HSE06_eV": 0.24}]}, "Te_Si": {"stable_charges_in_HSE06": [2, 1, 0], "charge_transition_levels": [{"transition": "(+2/+1)", "above_valence_band_eV": {"HSE06": 0.74, "r2SCAN": 0.4, "r2SCAN_in_the_large_cell": 0.4}, "below_conduction_band_in_HSE06_eV": 0.41}, {"transition": "(+1/0)", "above_valence_band_eV": {"HSE06": 1.01, "r2SCAN": 0.68, "r2SCAN_in_the_large_cell": 0.66}, "below_conduction_band_in_HSE06_eV": 0.13}]}}, "states": [{"method": "HSE06, with r²SCAN's change to the finer mesh in its energy", "charge": 2, "stable_for_fermi_levels_eV": [0.0, 0.81], "net_spin_μB": 0, "structure": "One S lies 0.83 Å from a 4-fold site of Si, with 3 Si at 2.28 Å. One Te lies on a 4-fold site of Si, with 3 Si at 2.56 Å and 1 S at 3.23 Å. Those two atoms are 3.23 Å apart.", "energy_eV": {"HSE06": -6614.016}, "of_which_Kumagai_Oba_correction_eV": 0.519, "nearest_atoms": ["S 0.93 -0.94 -0.93", "Te -0.93 0.94 0.93", "Si 1.92 -1.92 0.87", "Si -0.88 -1.92 -1.92", "Si 1.92 0.88 -1.92", "Si 0.51 2.43 2.43", "Si -2.43 2.43 -0.51", "Si -2.43 -0.52 2.43"]}, {"method": "HSE06, with r²SCAN's change to the finer mesh in its energy", "charge": 1, "stable_for_fermi_levels_eV": [0.81, 1.04], "net_spin_μB": 1, "structure": "One S lies 0.81 Å from a 4-fold site of Si, with 3 Si at 2.28 to 2.31 Å. One Te lies on a 4-fold site of Si, with 3 Si at 2.56 Å and 1 S at 3.21 Å. Those two atoms are 3.21 Å apart. Its largest moments, in μB, are 0.11 on Si and 0.11 on Si.", "energy_eV": {"HSE06": -6613.205}, "of_which_Kumagai_Oba_correction_eV": 0.168, "nearest_atoms": ["S -0.93 0.93 0.93", "Te 0.93 -0.93 -0.93", "Si -1.92 -0.87 1.92", "Si -1.95 1.91 -0.90", "Si 0.90 1.91 1.95", "Si 2.42 -2.41 0.53", "Si -0.53 -2.41 -2.42", "Si 2.42 0.53 -2.42"]}, {"method": "HSE06, with r²SCAN's change to the finer mesh in its energy", "charge": 0, "stable_for_fermi_levels_eV": [1.04, 1.14], "net_spin_μB": 0, "structure": "One S lies 0.78 Å from a 4-fold site of Si, with 3 Si at 2.31 Å. One Te lies on a 4-fold site of Si, with 3 Si at 2.57 Å and 1 S at 3.22 Å. Those two atoms are 3.22 Å apart.", "energy_eV": {"HSE06": -6612.169}, "of_which_Kumagai_Oba_correction_eV": 0, "nearest_atoms": ["S 0.93 0.93 -0.93", "Te -0.93 -0.93 0.93", "Si 1.94 -0.88 -1.94", "Si -0.89 1.94 -1.94", "Si 1.94 1.94 0.89", "Si -2.40 0.57 2.41", "Si 0.57 -2.40 2.41", "Si -2.41 -2.40 -0.57"]}], "search": {"charges_tried": [-2, -1, 0, 1, 2, 3, 4, 5, 6], "r2SCAN_relaxations_in_the_small_cell": 466, "r2SCAN_relaxations_in_the_main_cell": 22, "HSE06_relaxations": 4}, "host_crystal": {"lattice": "relaxed in r²SCAN", "primitive_cell_Å": ["0.0000 2.7221 -2.7221", "-2.7221 -2.7221 0.0000", "0.0000 2.7221 2.7221"], "atoms_Å": ["Si -2.0415 0.6805 -2.0416", "Si -0.6805 2.0416 2.0416"], "static_permittivity_in_r2SCAN_xx_yy_zz": [11.7, 11.7, 11.7], "supercells": {"small": {"atoms": 64, "nearest_image_Å": 10.9}, "main": {"atoms": 216, "nearest_image_Å": 16.3, "matrix": [[-3, -6, -3], [-3, 0, 3], [-3, 0, -3]], "k_point": [0.23, -0.23, -0.25]}, "large": {"atoms": 512, "nearest_image_Å": 21.8}}}, "run_times": ["search of many r²SCAN relaxations, four at a time, in the small cell, 13 runs (64 atoms): 520 to 1,443 s each on 16 vCPUs (AMD EPYC).", "r²SCAN relaxation, in the main cell, 23 runs: 70 to 619 s each on 8 vCPUs (AMD EPYC, Intel Xeon).", "HSE06 band edges, in the primitive cell (2 atoms): 7 s on 32 vCPUs (AMD EPYC).", "r²SCAN band edges, in the primitive cell, 2 runs (2 atoms): 6 to 14 s each on 32 vCPUs (AMD EPYC).", "HSE06 relaxation, in the main cell, 5 runs: 7 to 17 s each on one H100.", "r²SCAN single point, in the main cell on 2×2×2 k-points, 9 runs: 87 to 298 s each on 16 vCPUs (AMD EPYC).", "r²SCAN single point, in the main cell, 3 runs: 65 to 165 s each on 8 vCPUs (AMD EPYC).", "r²SCAN relaxation, in the large cell: 113 s on 32 vCPUs (AMD EPYC).", "r²SCAN relaxation, in the large cell, 3 runs: 9 to 16 s each on one H100."]}